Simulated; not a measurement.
{"formula": "Rb2IrF6", "space_group": "P-3m1", "property": "Bader charges", "method": {"name": "r²SCAN, with Bader's analysis of the density", "program": "our DFT code", "known_error": "In our tests on over 100 crystals, our DFT code's and VASP's mean charges of an element differed by 0.01 e in the median, and by about 0.3 e at most, in perchlorates, where our DFT code's match a calculation with all the electrons."}, "notes": ["A Bader charge is not an oxidation state: in a salt it's usually smaller, and in an alloy it also counts how the atoms share the space.", "Our own script averages the atoms' charges, and gives any maximum of the density on a bond between two like atoms of a non-metal or metalloid to those atoms.", "The values leave out spin–orbit coupling.", "The remaining notes are on the crystal's structure and ground state.", "With spin–orbit coupling a gap in r²SCAN is usually too narrow, so it needn't be nearer the real one than the gap without.", "The magnetic orders were compared without spin–orbit coupling, which is strong on Ir, and can change which is lowest.", "r²SCAN can choose the wrong magnetic order, or give one to a crystal that really has none."], "caution": "The crystal's structure or ground state is in some doubt; see the notes after the results.", "values": {"mean_charges_e": {"Rb": 0.93, "Ir": 2.14, "F": -0.67}, "mean_basin_volumes_Å3": {"Rb": 23.9, "Ir": 12.0, "F": 14.4}}, "structure": {"cell": {"a": 5.952, "c": 4.767}, "sites": [["Rb", "2d", "1/3", "2/3", 0.2887], ["Ir", "1a", 0, 0, 0], ["F", "6i", 0.1581, 0.8419, 0.7756]], "relaxed_in": "r²SCAN", "starting_structure": "a measured one from the Crystallography Open Database"}, "ground_state": {"method": "r²SCAN", "program": "our DFT code", "energy_above_hull_meV_per_atom": 0, "magnetic_order": "antiferromagnetic"}, "notes_on_the_results": {"notes": ["The remaining notes are on the crystal's structure and ground state.", "Learned potentials relaxed some other structures of this formula and put them higher, and DFT didn't calculate them, so one may still be lower.", "Without a U, the gap in r²SCAN of a compound with moments on an open d shell can be several times too narrow.", "Spin–orbit coupling takes the ground state's largest spin moment from 0.52 to 0.27 μB."]}, "run_times": {"this_property": ["Our DFT code, r²SCAN single point with Bader charges (18 atoms, 192 k-points, spin-polarised): 15 s on 16 vCPUs (AMD EPYC)."]}}